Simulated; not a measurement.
{"material": "amorphous Nb₅₁Ta₄₉ oxide", "family": "optical oxide films and glasses", "design": {"base": "Ta", "second": "Nb", "second_percent": 51, "third": null, "third_percent": 0, "fourth": null, "fourth_percent": 0}, "nominal_atomic_percent": {"Nb": 14.57, "O": 71.43, "Ta": 14.0}, "method": "One cell of this glass, which learned potentials quenched from the melt and DFT then relaxed. One cell's values scatter about the glass's. Springs kept the hot anions from pairing. So fast a quench leaves more disorder than a real glass has, and the composition may really crystallise or unmix. VASP then calculated the cells in r²SCAN+rVV10 at one k-point, without spin. A learned potential proposes how the ions follow a strain or a field, and directions in which it slides are pinned. That can leave one cell's modulus a fifth too high. The moduli are Voigt's averages, an upper bound. Neighbours are counted within 1.32 times the cation's usual distance to its three nearest anions, and their means are over the cations. The mean bond length averages each kind of bond's median. The formation energy is from the elements' crystals and molecules, with no correction. The electrons' responses are plain r²SCAN's. The spectrum is of independent electrons on a finer mesh, with the empty bands raised by HSE06's shift. Tauc's line is fitted where α is 30,000 to 200,000 per cm, and no gap is given where it ends well below the cells' lowest transitions. The index is at 633 nm, from ε∞ in a finite field, with that spectrum's dispersion.", "check_against_measurements": {"summary": "Against measurements on dense films and bulk glasses of oxides and oxynitrides, this method's mean error, and its root-mean-square error in a change, were: density 1% low and 5% (45 cases); Young's modulus 18% low and 21% (29 cases); index 1% high and 3% (34 cases); dielectric constant κ 3% low and 37% (76 cases); Tauc gap 13% low and 23% (31 cases, and 1 with no value). Over amorphous materials of all sorts, they were 1% high and 2% for 50 bond lengths, and 1% high and 13% for 53 coordination numbers. No formation energy or thermal conductivity was compared.", "properties": {"density": {"bar": "met", "least_change_taken_as_resolved": "12%"}, "Young's modulus": {"bar": "missed, with an error in a change of 21% (23% among films), against a bar of 11% and 64% for predicting no change", "least_change_taken_as_resolved": "26%"}, "refractive index": {"bar": "missed, with an error in a change of 4.1% among films, against a bar of 3.5% and 19% for predicting no change", "least_change_taken_as_resolved": "7%"}, "dielectric constant κ": {"bar": "missed, with an error in a change of 37% (45% among films), against a bar of 15% and 90% for predicting no change", "least_change_taken_as_resolved": "57%"}, "Tauc gap": {"bar": "missed, with an error in a change of 23%, against a bar of 9% and 39% for predicting no change", "least_change_taken_as_resolved": "26%"}, "mean bond length": {"bar": "missed, with an error in a change of 2.7% among films, against a bar of 2% and 22% for predicting no change", "least_change_taken_as_resolved": "4%"}, "mean coordination number": {"bar": "missed, with an error in a change of 13% (15% among films), against a bar of 10% and 69% for predicting no change", "least_change_taken_as_resolved": "17%"}}}, "atoms_in_the_cell": {"Nb": 14, "O": 70, "Ta": 14}, "density_g_per_cm3": 5.513, "youngs_modulus_gpa": 67.216, "mean_coordination": 5.464, "mean_bond_length_angstrom": 1.943, "formation_energy_ev_per_atom": -2.917, "bulk_modulus_gpa": 46.928, "shear_modulus_gpa": 26.646, "failures": [], "structure_from_the_learned_potential": {"cubic_cell_side_angstrom": 11.432, "positions_angstrom": {"Nb": [[1.103, 2.639, 1.547], [10.471, 3.579, 8.384], [11.146, 5.423, 4.998], [4.562, 11.149, 5.56], [9.872, 4.811, 2.345], [3.02, 0.029, 8.941], [6.513, 0.025, 8.86], [2.687, 7.81, 5.075], [3.102, 4.672, 0.065], [7.976, 0.853, 5.608], [4.355, 4.821, 5.596], [6.534, 6.557, 9.312], [4.338, 1.425, 0.226], [2.398, 7.795, 10.234]], "O": [[3.043, 6.527, 0.179], [3.03, 8.529, 3.338], [1.363, 4.384, 0.77], [6.104, 1.964, 8.491], [7.463, 10.479, 4.802], [5.841, 3.034, 2.976], [10.264, 1.533, 8.362], [7.529, 9.793, 0.229], [10.734, 4.965, 9.566], [2.608, 5.089, 9.687], [3.923, 6.602, 6.006], [10.848, 6.932, 6.182], [4.715, 10.988, 7.615], [6.025, 4.782, 8.976], [3.222, 9.539, 8.998], [3.113, 4.283, 7.047], [1.547, 7.59, 8.468], [3.074, 2.633, 1.224], [0.846, 3.858, 4.804], [4.244, 9.116, 6.129], [0.605, 7.015, 10.869], [3.523, 3.311, 4.709], [1.293, 11.378, 8.281], [5.585, 8.912, 1.899], [10.363, 7.745, 8.902], [10.86, 3.254, 2.311], [10.65, 4.323, 6.778], [4.817, 0.428, 10.087], [7.94, 4.025, 2.18], [8.021, 8.735, 2.709], [6.023, 1.925, 0.684], [5.006, 5.506, 3.848], [4.172, 11.429, 1.451], [7.107, 6.383, 2.015], [8.299, 6.336, 9.514], [9.873, 5.354, 0.599], [0.936, 3.033, 8.744], [0.455, 1.431, 0.398], [5.934, 4.33, 6.37], [8.155, 1.663, 3.866], [3.745, 3.038, 10.34], [4.167, 7.38, 9.178], [9.485, 4.838, 4.383], [6.247, 7.527, 7.7], [7.918, 2.532, 6.447], [4.881, 4.784, 0.956], [8.738, 1.736, 0.905], [1.712, 10.357, 1.705], [9.135, 7.713, 0.221], [1.474, 8.778, 6.05], [6.248, 7.29, 11.035], [7.502, 11.351, 7.35], [1.479, 1.687, 3.187], [7.998, 0.379, 10.014], [7.339, 0.047, 2.054], [3.309, 1.702, 8.085], [6.122, 9.629, 9.139], [10.795, 9.929, 7.341], [1.586, 6.404, 4.751], [9.775, 0.421, 5.806], [5.849, 0.985, 5.51], [2.418, 0.371, 10.74], [8.559, 3.618, 8.752], [0.777, 1.538, 6.184], [4.931, 10.395, 3.806], [11.125, 5.998, 3.072], [1.135, 9.405, 10.519], [10.331, 10.748, 0.302], [3.012, 0.604, 5.266], [3.411, 8.932, 0.217]], "Ta": [[11.121, 0.393, 7.21], [2.719, 3.448, 8.655], [4.79, 8.797, 8.0], [10.271, 6.612, 10.476], [6.934, 3.433, 7.849], [7.376, 2.155, 2.247], [7.442, 7.976, 0.933], [3.75, 9.583, 1.875], [6.005, 4.884, 2.411], [1.927, 2.306, 4.868], [6.79, 10.041, 3.148], [0.881, 10.843, 0.184], [0.062, 8.174, 7.46], [8.571, 11.365, 0.293]]}}, "structure_relaxed_by_dft": {"cubic_cell_side_angstrom": 11.427, "positions_angstrom": {"Nb": [[1.09, 2.639, 1.563], [10.469, 3.573, 8.395], [11.124, 5.423, 4.999], [4.562, 11.161, 5.547], [9.849, 4.828, 2.348], [3.04, 0.02, 8.934], [6.504, 0.014, 8.862], [2.691, 7.814, 5.08], [3.106, 4.677, 0.076], [7.99, 0.847, 5.608], [4.355, 4.839, 5.598], [6.503, 6.546, 9.316], [4.329, 1.438, 0.222], [2.39, 7.783, 10.212]], "O": [[3.053, 6.522, 0.185], [3.025, 8.51, 3.331], [1.374, 4.392, 0.801], [6.093, 1.952, 8.476], [7.42, 10.489, 4.798], [5.838, 3.037, 2.981], [10.261, 1.521, 8.394], [7.532, 9.783, 0.23], [10.718, 4.955, 9.588], [2.603, 5.089, 9.692], [3.927, 6.614, 6.038], [10.829, 6.947, 6.171], [4.709, 10.969, 7.604], [6.0, 4.766, 8.998], [3.234, 9.512, 8.976], [3.118, 4.276, 7.041], [1.552, 7.578, 8.452], [3.07, 2.614, 1.231], [0.823, 3.857, 4.791], [4.247, 9.116, 6.095], [0.617, 7.023, 10.849], [3.511, 3.344, 4.69], [1.294, 11.359, 8.295], [5.585, 8.893, 1.899], [10.367, 7.738, 8.892], [10.841, 3.266, 2.301], [10.664, 4.327, 6.792], [4.821, 0.412, 10.071], [7.936, 4.011, 2.16], [8.016, 8.746, 2.711], [6.023, 1.935, 0.673], [5.018, 5.519, 3.854], [4.188, 11.416, 1.418], [7.163, 6.369, 2.037], [8.276, 6.337, 9.512], [9.878, 5.364, 0.609], [0.946, 3.034, 8.768], [0.458, 1.44, 0.386], [5.935, 4.336, 6.367], [8.13, 1.65, 3.864], [3.761, 3.033, 10.337], [4.188, 7.352, 9.176], [9.454, 4.852, 4.388], [6.246, 7.498, 7.684], [7.913, 2.521, 6.447], [4.893, 4.787, 0.96], [8.752, 1.732, 0.903], [1.728, 10.371, 1.701], [9.134, 7.713, 0.218], [1.474, 8.793, 6.042], [6.239, 7.26, 11.057], [7.491, 11.341, 7.342], [1.469, 1.681, 3.196], [7.985, 0.39, 10.01], [7.331, 0.051, 2.035], [3.303, 1.692, 8.066], [6.117, 9.605, 9.128], [10.764, 9.928, 7.346], [1.6, 6.392, 4.784], [9.792, 0.434, 5.799], [5.835, 1.004, 5.513], [2.439, 0.39, 10.734], [8.551, 3.628, 8.742], [0.793, 1.558, 6.218], [4.894, 10.411, 3.772], [11.134, 5.994, 3.085], [1.171, 9.411, 10.504], [10.342, 10.734, 0.288], [3.01, 0.62, 5.262], [3.411, 8.912, 0.219]], "Ta": [[11.127, 0.397, 7.23], [2.728, 3.443, 8.658], [4.793, 8.773, 7.972], [10.257, 6.619, 10.465], [6.923, 3.432, 7.849], [7.368, 2.14, 2.229], [7.432, 7.964, 0.945], [3.735, 9.578, 1.876], [6.017, 4.879, 2.418], [1.926, 2.317, 4.874], [6.765, 10.041, 3.132], [0.892, 10.854, 0.173], [0.064, 8.184, 7.439], [8.578, 11.354, 0.288]]}}, "run_times": ["melt and quench on the learned potential PET-MAD-S 1.6, 4 runs (98 atoms): 4,068 to 7,165 s each on 4 vCPUs (AMD EPYC, Intel Xeon).", "r²SCAN+rVV10 relaxation in VASP, 6 runs (98 atoms): 342 to 1,038 s each on 16 vCPUs (AMD EPYC, Intel Xeon).", "r²SCAN response to a field in VASP, 4 runs (98 atoms): 2,227 to 3,409 s each on 16 vCPUs (AMD EPYC, Intel Xeon).", "r²SCAN+rVV10 force constants in VASP, 4 runs (98 atoms): 567 to 1,196 s each on 16 vCPUs (AMD EPYC, Intel Xeon).", "r²SCAN+rVV10 elastic constants in VASP, 6 runs (98 atoms): 1,061 to 1,947 s each on 16 vCPUs (AMD EPYC, Intel Xeon).", "HSE06 levels in VASP, 4 runs (98 atoms): 211 to 349 s each on 16 vCPUs (AMD EPYC).", "r²SCAN optical spectrum in VASP, 4 runs (98 atoms): 539 to 1,105 s each on 16 vCPUs (AMD EPYC, Intel Xeon).", "r²SCAN response to a field in VASP (again, by damped steps, as the Born charges had missed their sum rule), 2 runs (98 atoms): 4,603 to 6,136 s each on 16 vCPUs (AMD EPYC, Intel Xeon).", "melt and quench on the learned potential PET-MAD-S 1.6 (with VASP's single points, to correct its pressure), 2 runs (98 atoms): 8,163 to 8,286 s each on 4 vCPUs (AMD EPYC)."]}